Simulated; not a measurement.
{"formula": "AgPd2AuO4", "space_group": "P2/m", "property": "Mössbauer parameters", "of": {"nucleus": "197Au"}, "method": {"name": "r²SCAN", "program": "dft", "known_error": "Those of linear gold(I) were 11 to 38% too small, and those of square-planar gold(III) up to 1.9 mm/s off, most of all where the measured one is near zero."}, "notes": ["Spin–orbit coupling is left out, which can move the gradients at and beside Au. In our tests it moved some heavy elements' by next to nothing, and Bi's in Bi₂Se₃ by over half.", "The remaining notes are on the crystal's structure and ground state.", "r²SCAN puts Cu's and Ag's filled d levels too high, so such a compound's gap is typically 0.8 to 1.5 eV too narrow, and can close."], "values": {"sites": {"Au": {"isomer_shift_mm_per_s": null, "quadrupole_splitting_mm_per_s": -2.91, "Vzz_1e21_V_per_m2": -26.8, "asymmetry": 0.36, "Vzz_axis": "towards a neighbouring O"}}}, "structure": {"cell": {"a": 6.331, "b": 3.031, "c": 6.332, "beta": 119.63}, "sites": [["Ag", "1a", 0, 0, 0], ["Pd", "1f", 0, 0.5, 0.5], ["Pd", "1g", 0.5, 0, 0.5], ["Au", "1d", 0.5, 0, 0], ["O", "2m", 0.1467, 0, 0.7406], ["O", "2n", 0.2574, 0.5, 0.3986]], "relaxed_in": "r²SCAN", "starting_structure": "a calculated one, made by putting other elements into a structure from the Materials Project or the Crystallography Open Database and relaxing it with the learned potential PET-OMat"}, "ground_state": {"method": "r²SCAN", "program": "dft", "energy_above_hull_meV_per_atom": 12, "magnetic_order": "none"}, "notes_on_the_results": {"notes": ["The parameters are for atoms at rest. Velocities are for the γ ray of 77.3 keV. The splitting has the sign of eQVzz, for the ground level's tabulated quadrupole moment Q of +547 mb (Stone, IAEA, INDC(NDS)-0833, 2021).", "At Au the isomer shift comes out as +1.17 mm/s.", "By Löwdin's projections in the DFT code, Au's d orbitals hold 9.50 electrons, and dxy + dx²−y² − (dxz + dyz)/2 − dz² is +0.40, with z along the axis of Vzz. These counts move charge from anions to cations, so they compare only between sites with like neighbours, and to about 0.03 electron. A positive imbalance makes Vzz more positive, but uneven p orbitals, which aren't counted, often outweigh it.", "The isomer shift is against a source in Pt, from the density at the nucleus by a straight line that is fitted to the measured shifts of 12 sites. It misses those by nearly a fifth of their range, so the shift isn't given as a value."]}, "run_times": {"this_property": ["r²SCAN single point with electric field gradients (8 atoms, 3,840 k-points): 34 s on 16 vCPUs (Intel Xeon).", "r²SCAN single point with electric field gradients on a coarser k-mesh as a check (8 atoms, 1,680 k-points): 2.1 min on 4 vCPUs (Intel Xeon).", "r²SCAN single point (8 atoms, 768 k-points): 15 s on 16 vCPUs (AMD EPYC).", "Together these used 22 vCPU-minutes."]}}